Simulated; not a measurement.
{"formula": "Ba2AmTeO6", "space_group": "R-3", "property": "magnetic ground state among collinear orders", "method": {"name": "r²SCAN", "program": "dft", "known_error": "On compounds of Ce, Yb and the actinides in our tests, it told rightly whether a magnet has a net moment or is an antiferromagnet in 29 of 41, and gave moments to 30 of 43 that have no magnetic order."}, "notes": ["The moments are spins alone, and a site's is that within a sphere whose radius is about 0.4 of its atom's shortest bond.", "A label such as O1 counts that element's sites, in the structure's order.", "The values with spin–orbit coupling rest on a further run, with no atom moved and the spins started along c. All the others leave it out.", "The polarisation is averaged over about 0.1 eV.", "Nearly all the compounds of Am from which the hull is built are copies of like elements' compounds, so a missing competing phase is likelier than usual.", "A partly filled 5f shell has several states in r²SCAN, and a calculation can end in one that is up to 0.1 eV per atom above the lowest, with another gap and another ranking of the magnetic orders. An order of the 5f electrons can distort a crystal far more here than it really does: in our tests it strained a cubic one by 3.5%. In our tests against measurement, r²SCAN bound trivalent americium too weakly, by about 0.8 eV for each Am atom, and tetravalent by 0.4. So it can make americium divalent where it really isn't.", "The moments on americium are the spins alone, without the orbital moment. In trivalent americium, the usual kind, the orbital moment cancels the spin, so americium may really have no moment.", "r²SCAN can give a metal moments that are too large, or that the real one lacks, and can choose the wrong order."], "caution": "Some of these results are doubtful; see the notes after them.", "values": {"magnetic_order": "ferromagnetic", "kind_of_order_is_decided_in_this_method": false, "net_moment_μB_per_formula_unit": 6.0, "magnetisation_T": 0.43, "site_moments_μB": {"Am": 5.33, "O1": -0.04}, "spin_polarisation_at_fermi_level_percent": 100, "whole_band_gap_of_the_insulating_spin_eV": 1.93, "with_spin_orbit": {"sizes_of_spin_moments_μB": {"Am": 5.12}, "net_spin_moment_μB_per_formula_unit": 5.83}, "without_it_on_the_same_k_points": {"sizes_of_spin_moments_μB": {"Am": 5.33}, "net_spin_moment_μB_per_formula_unit": 6.0}, "list_of_orders_from_another_structure_or_filling": [{"order": "spins opposed in 1/3 of the Am–Am pairs at 6.08 Å and 2/3 at 6.14 Å", "energy_meV_per_magnetic_atom": -58}, {"order": "spins opposed in all of the Am–Am pairs at 6.08 Å and none at 6.14 Å", "energy_meV_per_magnetic_atom": -55}, {"order": "spins opposed in half of the Am–Am pairs at 6.08 Å and 2/3 at 6.14 Å", "energy_meV_per_magnetic_atom": -54}, {"order": "spins opposed in 2/3 of the Am–Am pairs at 6.08 Å and 1/3 at 6.14 Å", "energy_meV_per_magnetic_atom": -53}, {"order": "parallel spins", "energy_meV_per_magnetic_atom": 0}]}, "structure": {"cell": {"a": 6.163, "c": 29.575}, "sites": [["Ba", "6c", 0, 0, 0.1215], ["Ba", "6c", 0, 0, 0.3741], ["Am", "6c", 0, 0, 0.2482], ["Te", "3a", 0, 0, 0], ["Te", "3b", 0, 0, 0.5], ["O", "18f", 0.0126, 0.5646, 0.6237], ["O", "18f", 0.0374, 0.568, 0.129]], "relaxed_in": "r²SCAN", "starting_structure": "a guess, made by putting other elements into another crystal's structure, with its cell estimated from like compounds, by learned potentials and a fit to DFT's volumes"}, "ground_state": {"method": "r²SCAN", "program": "dft", "energy_above_hull_meV_per_atom": 100}, "notes_on_the_results": {"notes": ["By their coarse meshes of k-points, the list's energies can be several meV off.", "The crystal's relaxation began in space group R-3 with 10 atoms in the primitive cell, and didn't keep that symmetry.", "The magnetic order is undecided, since an order that lay near or below parallel spins in rougher runs has no final run on this structure. The values are for the lowest that has one.", "This is the lowest state found from nine collinear starts. The list's distances and energies, per Am, are from rougher runs with fewer k-points, on the structure to which parallel spins first relaxed. With the two compared states relaxed and with the full k-points, the best other state (spins opposed in half of the pairs at 6.08 Å and 2/3 at 6.14 Å) lies 10.0 meV per Am higher. The list leaves out further states, from −53 up.", "Parallel spins gain 215 meV per Am on leaving the crystal's symmetry, under which the electrons share a degenerate level's orbitals equally. That comes from filling some of those orbitals rather than others, together with the distortion, and mostly from the filling if the atoms hardly move.", "Spin–orbit coupling, which the search of orders leaves out, splits an f shell's levels by itself, so the real crystal may gain nothing by distorting.", "Another order, which lay 58 meV per Am below parallel spins in the rougher runs, has no final run on this state's structure. So their lead may be smaller.", "The list is from before parallel spins gained 215 meV per Am, so its differences hold much of that gain, and aren't couplings of the spins.", "The ground state's Fermi level lies about 0.7 eV below a gap of about 0.4 eV, with 2 holes between them for every 20 atoms. It is a half-metal, with its gap in the minority spin. r²SCAN puts the filled 5f levels of americium too high and the empty ones too low, which can close a gap, and then makes its magnetic order and spin polarisation unreliable. Such salts are usually insulators, so the real crystal may well have a gap.", "Spin–orbit coupling takes the ground state's density of states at the Fermi level from 0.08 to 0.14 per eV per atom."]}}